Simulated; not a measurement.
{"formula": "C6H6BClO2", "space_group": "P2_1/c", "property": "relaxed structure and formation energy", "method": {"name": "r²SCAN+rVV10", "program": "dft", "known_error": "On molecular and organic crystals with hydrogen in our tests, none with a Hubbard U, it put 14 formation energies 0.1 eV per atom below their measured enthalpies, and made volumes 5% too small, on average. Its competing phases and elements may have used any of our builds. Put on one zero, their energies agreed within 0.13 meV per atom in nine of ten, but about one magnetic run in fifty ended in another state."}, "notes": ["The hull is built from a list of measured and predicted phases of these elements, in the same method. Most of those were relaxed by a learned potential and then loosely by DFT, which in a few left the potential's cell as it was.", "The formation energy leaves out zero-point energy, which matters with so much hydrogen.", "The cohesive energy is relative to free atoms, and not to free molecules.", "An organic compound can lie far above the hull and still keep, since its bonds change only over high barriers.", "The groups are judged by their atoms' distances, and leave out bonds to metals.", "A label such as C1 counts that element's sites, in the structure's order.", "The formation energy is relative to graphite, H₂ molecules, α-rhombohedral B, O₂ molecules and Cl₂ molecules.", "Our list of phases has no other structure of this formula, so none was compared.", "In a crystal of molecules, the gap in r²SCAN+rVV10 was typically 35 to 45% narrower than by G₀W₀ in our tests."], "caution": "Some of these results are doubtful; see the notes after them.", "values": {"formation_energy_eV_per_atom": -0.49, "energy_above_hull_meV_per_atom": 185, "cohesive_energy_eV_per_atom": 5.09, "band_gap_eV": 3.96, "gap_is_direct": true, "least_direct_gap_eV": 3.96, "density_g_per_cm3": 1.49, "volume_Å3_per_atom": 10.89, "magnetic_order": "none", "covalent_groups_of_non_metals_per_formula_unit": {"C6H6BClO2": 1}, "dimensions_of_bonding": 0, "is_polar": false, "nearest_neighbours_Å": {"H–O": 0.98, "C–H": 1.08, "B–O": 1.37, "C–C": 1.39, "C–Cl": 1.73}, "neighbours": {"C1": "2 C at 1.39 Å (122° apart) and 1 Cl at 1.73 Å", "C2, C3, C4 and C5": "1 H at 1.08 to 1.09 Å and 2 C at 1.39 to 1.40 Å (C–C–C 118 to 122°)", "C6": "2 C at 1.40 Å (118° apart) and 1 B at 1.56 Å", "H1, H2, H3 and H4": "1 C at 1.08 to 1.09 Å", "H5 and H6": "1 O at 0.98 to 0.99 Å, facing 1 O at 1.70 to 1.71 Å (O–H···O 159 to 178°)", "B": "2 O at 1.37 Å (117° apart) and 1 C at 1.56 Å", "O1 and O2": "1 H at 0.98 to 0.99 Å and 1 B at 1.37 Å", "Cl": "1 C at 1.73 Å"}, "lowest_mixture_of_other_formulas": [{"formula": "CH4", "space_group": "I-43m", "share_of_atoms": 0.312, "formation_energy_eV_per_atom": -0.258, "structure_is_from": "the Materials Project"}, {"formula": "C", "share_of_atoms": 0.312}, {"formula": "B2O3", "space_group": "Cmc2_1", "share_of_atoms": 0.156, "formation_energy_eV_per_atom": -2.582, "structure_is_from": "the Materials Project"}, {"formula": "(H3O)Cl", "space_group": "R3m", "share_of_atoms": 0.156, "formation_energy_eV_per_atom": -0.969, "structure_is_from": "the Materials Project"}, {"formula": "HCl", "space_group": "Cmc2_1", "share_of_atoms": 0.062, "formation_energy_eV_per_atom": -0.632, "structure_is_from": "the Materials Project"}], "energy_above_that_mixture_meV_per_atom": 185}, "measured": ["Measured at 133 K: a = 14.678 Å, b = 5.951 Å, c = 9.030 Å and β = 105.72° (Shimpi et al., Crystal Growth & Design, 2007; COD 4504167). The relaxed volume is 8.2% smaller. In the measured cell, the relaxed fractional coordinates put every atom but H within 0.21 Å of its measured place, and every H within 0.35 Å. A measured place of H is often rough, above all where it was found with X-rays, which hardly see H and put it too near the atom that it is bonded to.", "Measured: volume 11.86 Å³/atom (133 K, diffraction)."], "structure": {"cell": {"a": 13.762, "b": 5.995, "c": 8.552, "beta": 99.07}, "sites": [["C", "4e", 0.1491, 0.1569, 0.2277], ["C", "4e", 0.1544, 0.5531, 0.6606], ["C", "4e", 0.2195, 0.2296, 0.3517], ["C", "4e", 0.2334, 0.6895, 0.7179], ["C", "4e", 0.2969, 0.0887, 0.4091], ["C", "4e", 0.3061, 0.6225, 0.8429], ["H", "4e", 0.0978, 0.6078, 0.5656], ["H", "4e", 0.2134, 0.1063, 0.9019], ["H", "4e", 0.238, 0.6472, 0.1649], ["H", "4e", 0.3514, 0.1469, 0.5063], ["H", "4e", 0.4306, 0.6597, 0.1257], ["H", "4e", 0.4653, 0.0539, 0.8575], ["B", "4e", 0.3932, 0.7182, 0.4033], ["O", "4e", 0.415, 0.5505, 0.3054], ["O", "4e", 0.4511, 0.7364, 0.5482], ["Cl", "4e", 0.0528, 0.1662, 0.6547]], "relaxed_in": "r²SCAN+rVV10", "before_relaxation": {"source": "a measured one from the Crystallography Open Database", "space_group": "P2_1/c", "cell": {"a": 14.678, "b": 5.951, "c": 9.03, "beta": 105.72}, "sites": [["C", "4e", 0.149, 0.1588, 0.2396], ["C", "4e", 0.1537, 0.5408, 0.6676], ["C", "4e", 0.2192, 0.2233, 0.366], ["C", "4e", 0.2313, 0.678, 0.7217], ["C", "4e", 0.2966, 0.0828, 0.422], ["C", "4e", 0.3042, 0.6203, 0.8503], ["H", "4e", 0.1092, 0.585, 0.594], ["H", "4e", 0.2207, 0.146, 0.909], ["H", "4e", 0.2346, 0.681, 0.171], ["H", "4e", 0.3444, 0.126, 0.513], ["H", "4e", 0.4309, 0.717, 0.121], ["H", "4e", 0.46, 0.009, 0.856], ["B", "4e", 0.3902, 0.7205, 0.4096], ["O", "4e", 0.414, 0.5783, 0.3076], ["O", "4e", 0.4441, 0.7125, 0.5576], ["Cl", "4e", 0.053, 0.1642, 0.6695]]}}, "notes_on_the_results": {"notes": ["DFT reaches this structure both by itself and after a learned potential has taken the relaxation's first steps. No distortion of lower symmetry was looked for, except any that an order of spins or orbitals brings, so the crystal may be unstable against one.", "Its volume ends 8% smaller and its cell's a ends 6% shorter than in the measured structure from which it began. The calculation leaves out thermal and zero-point expansion.", "The strongest bonds, judged by their lengths, form separate C₆H₆BO₂Cl groups, and the shortest contact between those is H–O at 1.70 Å. Between atoms other than H it is O–O at 2.66 Å.", "The relaxed crystal is itself among the listed phases, and the Materials Project or the COD lists a sample in its space group.", "No moments survive from a start with parallel spins.", "The band gap is direct, at the zone-boundary point k = (0.5, 0, 0). Here k is in the reciprocal axes of the conventional cell."]}, "run_times": {"relaxation_and_ground_state": ["The learned potential PET-MAD, first guess at the structure, which DFT may not use (64 atoms): 21 s on 4 vCPUs (Intel Xeon).", "r²SCAN+rVV10 single point, 2 runs (64 atoms, 12 k-points, spin-polarised): 12 to 13 s each on 16 vCPUs (AMD EPYC).", "r²SCAN+rVV10 relaxation, 5 runs (64 atoms): from 7 s (12 k-points, 2 steps) to 33 s (12 k-points, 13 steps) on 16 vCPUs, summing to 1.7 min.", "r²SCAN+rVV10 single point with band energies, 2 runs (64 atoms, 18 k-points): 11 s (bands at 5 k-points) and 15 s (bands at 43 k-points) on 16 vCPUs.", "Together these used 43 vCPU-minutes."]}}